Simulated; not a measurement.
{"formula": "Rb2CrO4", "space_group": "Pnma", "property": "surface energy and band edges", "of": {"face": "(1 0 0)", "termination": "Rb, with 2 O at 0.20 Å, O at 0.30 Å, Cr at 0.80 Å and O at 2.43 Å beneath it as cut"}, "method": {"name": "r²SCAN on a slab, with HSE06 for the band edges that are marked so", "program": "dft", "known_error": "In our tests on ten faces, ionisation energies were on average 0.4 eV off in HSE06 and 0.8 in r²SCAN, and up to 1.1 and 1.7 too low (MgO), and seven faces' affinities 0.3 and 0.4 eV off on average, and up to 0.9 and 1.2; the surface energy is untested."}, "notes": ["The band edges are the crystal's own, and leave out the face's states in the gap.", "The cut isn't flat, but goes round some atoms.", "The cut breaks 34.0 Rb–O (2.90 to 3.43 Å) bonds per nm², for the two new faces together.", "The slab is bare and stoichiometric. A learned potential (PET-OMat) chose its cut and starting positions, from which r²SCAN relaxed it, with its middle held. A reconstruction may have been missed.", "The remaining notes are on the crystal's structure and ground state.", "In a chromate or an alkali metal's vanadate, the gap in r²SCAN can be too wide, as four were by 15 to 23% in our tests."], "structure": {"cell": {"a": 8.007, "b": 6.042, "c": 10.714}, "sites": [["Rb", "4c", 0.0161, 0.25, 0.1964], ["Rb", "4c", 0.3327, 0.25, 0.9106], ["Cr", "4c", 0.2666, 0.25, 0.5786], ["O", "4c", 0.2053, 0.25, 0.4319], ["O", "4c", 0.471, 0.25, 0.5863], ["O", "8d", 0.1928, 0.0279, 0.6476]], "relaxed_in": "r²SCAN", "starting_structure": "a measured one from the Crystallography Open Database", "slab": {"atoms": 84, "thickness_A": 24.0, "surface_cell": {"a": 6.04, "b": 10.71, "gamma": 90.0}}}, "values": {"surface_energy_J_per_m2": 0.34, "ionisation_energy_eV": 6.46, "electron_affinity_eV": 3.03, "ionisation_energy_hse06_eV": 7.21, "electron_affinity_hse06_eV": 2.61, "gap_at_face_eV": 2.73, "filled_surface_states_above_valence_top_eV": 0.69, "tensile_surface_stress_averaged_over_directions_N_per_m": 0.2, "outer_atoms_move_out_from_slab_middle_A": {"Rb": 0.14}}, "ground_state": {"method": "r²SCAN", "program": "dft", "energy_above_hull_meV_per_atom": 0, "magnetic_order": "none"}, "notes_on_the_results": {"notes": ["Another cut of this face gives 0.33 J/m²."]}, "run_times": {"this_property": ["The learned potential PET-OMat, first guess at the structure, which DFT may not use (28 atoms): 9 s on 4 vCPUs (Intel Xeon).", "The learned potential PET-OMat, screening and relaxations of candidate slabs, 3 runs (at most 128 atoms): from 2.2 min (1 face) to 12 min (13 faces) on 16 vCPUs, summing to 18 min.", "r²SCAN relaxation in a fixed cell (28 atoms, 6 k-points, cell with vacuum, 6 steps): 92 s on 4 vCPUs (Intel Xeon Platinum 8488C).", "r²SCAN single point, 3 runs (28 atoms): from 27 s (36 k-points) to 55 s (12 k-points, cell with vacuum) on 4 vCPUs (Intel Xeon), summing to 1.9 min.", "r²SCAN relaxation in a fixed cell, 7 runs (cell with vacuum): from 25 s (56 atoms, 4 k-points, 6 steps) to 75 s (84 atoms, 6 k-points, 6 steps) on 16 vCPUs, summing to 5.4 min.", "r²SCAN single point, 9 runs (cell with vacuum): from 13 s (56 atoms, 8 k-points) to 41 s (84 atoms, 6 k-points) on 16 vCPUs, summing to 3.2 min.", "r²SCAN single point, 3 runs: from 19 s (28 atoms, 24 k-points) to 58 s (56 atoms, 4 k-points, cell with vacuum) on 4 vCPUs (Intel Xeon), summing to 1.7 min.", "r²SCAN single point with band energies, 4 runs (cell with vacuum): from 37 s to 72 s (both of those: 84 atoms, 8 k-points, bands at 14 k-points) on 16 vCPUs, summing to 3.6 min.", "r²SCAN single point with band energies, 2 runs (28 atoms, bands at 1 k-point): 18 s (12 k-points) and 34 s (18 k-points) on 4 vCPUs (Intel Xeon).", "HSE06 single point with band energies (28 atoms, 12 k-points, bands at 1 k-point): 13 s on 16 vCPUs (AMD EPYC).", "HSE06 single point, 4 runs (4 k-points, cell with vacuum): from 22 s (28 atoms) to 3.5 min (56 atoms) on 16 vCPUs (AMD EPYC), summing to 6.0 min.", "Together these used 10 vCPU-hours.", "These runs were for 4 cuts of its faces together."]}}